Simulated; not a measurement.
{"film": "amorphous InGaZnO₄", "defect": "one F in place of an O", "series": "F atoms in place of O in amorphous InGaZnO₄, from site to site", "method": "Plane-wave PAW DFT in our DFT code, at the one k-point (¼, ¼, ¼) and at the film's own fixed lattice. r²SCAN found the structures, with the middle of a smooth cutoff at 330 eV in the searches and then at 540 eV. HSE06, DD-PBE0 and HISS are single points at those structures, at 510 eV. DD-PBE0 has 1/ε∞ = 0.276 of exact exchange, by the film's calculated ε∞, and HISS is a double range-separated hybrid. An even number of electrons was relaxed without spin, and then tested for a lower magnetic state in r²SCAN, but not in the hybrids. \"HSE06, relaxed\" is no single point, but has each structure converged again in HSE06. At each charge DFT relaxed starting structures about the site. Where a first round of those gave a form of the wanted sort, with an even number of electrons, a learned potential proposed more. The lowest form of that sort was taken, which needn't be the lowest in the cell. Where hops were searched, it then settled, step by step, into any lower minimum that it reaches with its charge kept, either over less than 0.2 eV or, if that minimum is no hop away, by a way no higher than its lowest hop. The film wasn't annealed about it. At +1 it's the ion F⁻ at the chosen O's site, or within 2.5 Å of it. At −1, r²SCAN searched for a form that traps two further electrons on metals, of which one lies within 4.2 Å of that site or of the ion. Where there is none, or the level (+1/−1) lies over the conduction edge, it's a shallow donor as far as this search shows, and any such trap is at most metastable. Its starts had the ion at or beside its site, so that form and level are for an ion that has had no time to diffuse away. Parting into a neutral vacancy and a distant ion is often lower, and is estimated apart, where both were calculated. That adds the vacancy's formation energy to that of the added ion that is its cell's lowest in r²SCAN, with no interaction or barrier. Charge 0 wasn't searched, since all three traps of one electron that we tested gave it to the band in a larger cell. A formation energy has the Fermi level at the same method's conduction edge, counts F from ½F₂ and O from ½O₂ at rest, and has Kumagai and Oba's correction for a charge's images. A level (q/q′) is the Fermi level at which those charges' lowest forms tie. Unless they say otherwise, levels are counted from the same method's conduction edge in the perfect cell, with its atoms at rest, so a positive one is in the band. The valence edge is that cell's highest filled level, and a level under it means that the holes would rather be in the band. Two charges' forms may lie at different places, and what is calculated from both then includes the energy of that move. The edges are from a 2×2×2 mesh through Γ. Electrons that spread over more than a quarter of the atoms are the band's, and give no value. Atoms' charges and spins, lengths and harmonic wavenumbers are r²SCAN's, the last with all but the defect's own atoms held. A free energy adds the ideal gases, those atoms' modes and an O₂'s spin states, less the chosen O's three modes for each O of the film that those atoms include or replace, and no other change in the film's vibrations or edges. To see whether the glass itself had relaxed, each of r²SCAN's forms was undone and relaxed, which can miss a gain. A form one hop away wasn't, and may include one. It's the end of a hop that was recorded, and others may end lower. In, Ga and Zn count as bonded to O, F or N within 2.65, 2.35 and 2.5 Å, and to Cl within 0.35 more. Two anions are bonded within 2.1 Å, or 2.3 with Cl. A metal's count of O leaves out an added O₂. Its bond to O is broken or made if it passes that length by 0.15 Å on both sides. Coordinates are in Å from the middle of the defect's anions, or from the O that has most of a lone hole, as are a form's distances to the chosen site and to other forms. The film's change leaves out any atom that is added or taken out, with its bonds.", "film's_making": "The film is modelled by 8 cubic, periodic and stoichiometric cells of 168 atoms, with no surface and no hydrogen of their own. A learned potential cooled each from a melt, at 10 K/ps from 1,900 to 700 K, at no pressure. r²SCAN relaxed the cells to zero pressure, though a cube keeps a shear stress of about 1 GPa, and aged them: it put a vacancy (neutral, and +2) or a proton at each O, or a hydride beside each metal atom, relaxed, undid that and relaxed again, and kept any form that was over 0.04 eV lower with no O–O or metal–metal bond. A wider search can still find lower ones. A sputtered or ALD film isn't made so, and its structure may differ.", "known_errors": "At 30 sites of ten such defects in three compositions, r²SCAN's search was repeated with up to twice the starts and other random shakes. Of their 55 forms, 51 kept their energy within 0.05 eV. The other four differed by 0.3 to 0.5 eV (20 to 35% of r²SCAN's mean gap), two each way, so a search can miss a lower form. The two that fell were among the five traps beside F or Cl, so the level (+1/−1) may well be too high, there by 0.15 eV. In cells four times as large, relaxed again in r²SCAN at the lower cutoff and with no new search, 55 formation energies moved by 0.13 eV, and 39 levels by 0.12 (root mean squares; both about 9% of that gap). Those of charged added O, of two holes and of two trapped electrons moved by up to 0.5. At the same structures, 16 r²SCAN levels differed in VASP by 0.04 eV, and 47 formation energies by 0.08 (root mean squares; 3 and 6% of that gap). From each method's conduction edge, 27 two-electron levels of added O, and of N, F or Cl in an O's place, lay on average 0.60 eV higher in r²SCAN than in the RPA with G₀W₀'s edge, and 0.42 higher in HSE06 (20 and 14% of G₀W₀'s gap). DD-PBE0's and HISS's differed from the RPA's by 2 and 4% of it (root mean squares).", "lab_check": "No energy or level of this defect in an amorphous film was compared with a measurement, so those and their trends with composition are unchecked. In crystals, the enthalpies of making ZnF₂ and GaF₃ from their metals' oxides and F₂, with O₂ given off, were compared with measured ones, at 298 K and with r²SCAN's harmonic modes. HSE06's were 2.5% off (0.05 eV for each F; a root mean square), within our bar of 0.2 eV, r²SCAN's and DD-PBE0's 3%, and HISS's 6%. In crystalline In₂O₃ and ZnO, r²SCAN's search found no form that traps further electrons. That agrees with measured films of In₂O₃ and (Mg,Zn)O, in which F is a shallow donor, though most of their F gives no carrier. HSE06's gap of amorphous InGaZnO₄ is 21% under measured ones, and DD-PBE0's and HISS's are 8 to 9% over.", "cell": {"atoms": "In24 Ga24 Zn24 O96", "side_Å": 12.96, "film's_density_g/cm³": 5.84}, "site": "cell 4, site 136 (In3Ga), an O that was chosen at random, apart from its cell's others", "that_O_in_the_perfect_film": {"its_metals_(and_how_many_O_each_has)": "Ga at 2.02 Å (6 O), In at 2.11 Å (4 O), In at 2.16 Å (5 O), In at 2.29 Å (6 O)", "Bader_charge_e": -1.3, "electron's_potential_energy_over_the_mean_at_O_eV": 0.02, "atoms_within_3.5_Å_of_it_xyz": "O 0.00 0.00 0.00; Ga 0.51 1.94 0.24; In 0.33 -0.48 -2.03; In 1.10 -0.79 1.69; In -2.01 0.07 1.11; O -0.51 2.33 -1.33; O 1.47 1.29 1.91; O -1.28 2.07 1.27; O -0.79 -0.93 2.51; O 2.20 -1.17 -1.63; O 2.28 1.84 -0.87; O -3.02 0.54 -0.70; O -1.12 -1.83 -2.44; Ga -2.33 2.06 -1.42; O 2.09 -2.59 1.06"}, "cell's_gap_eV": {"r²SCAN": 1.54, "HSE06": 2.65, "DD-PBE0": 3.6, "HISS": 3.55, "HSE06, relaxed": 2.73}, "calculated_static_permittivity_in_the_correction": 13.1, "charges": [{"charge": "+1", "starting_structures": "24, of which 1 went to another place or bonding", "it_is": "a fluoride ion", "its_anions": [{"atom": "F", "its_metals_(and_how_many_O_each_has)": "Ga at 2.16 Å (5 O), In at 2.23 Å (4 O), In at 2.33 Å (5 O)", "Bader_charge_e": -0.8}], "from_the_chosen_site_Å": 0.09, "film's_change": {"furthest_move": "In by 1.13 Å", "move_over_0.5_Å": "1 In", "bonds_made": "1 In–O"}, "atoms_within_3.5_Å_xyz": "F 0.00 0.00 0.00; Ga 0.60 2.07 0.22; In 1.21 -0.73 1.72; In -2.01 0.14 1.18; O 1.44 1.34 1.81; O -0.71 -0.90 2.47; O -0.42 2.38 -1.31; O -1.24 2.11 1.27; O 2.17 -1.13 -1.43; O -2.97 0.59 -0.64; In 0.73 -1.11 -2.84; O 2.34 1.92 -0.84; O -1.11 -1.80 -2.39; Ga -2.23 2.08 -1.39", "its_own_atoms'_wavenumbers_cm⁻¹": [327, 263, 226], "formation_energy_eV": {"r²SCAN": -1.25, "HSE06": -1.01, "DD-PBE0": -0.61, "HISS": -0.64, "HSE06, relaxed": -0.97}, "of_which_the_images'_correction_in_r²SCAN_eV": 0.1, "to_add_for_a_free_energy_eV": {"against": "1 bar of F₂ and 0.2 bar of O₂", "100 °C": -0.07}}, {"charge": "−1", "starting_structures": "48, of which 36 shared their charge with a band, or had no bond to hold it", "it_is": "a fluoride ion, with two electrons trapped near it", "its_anions": [{"atom": "F", "its_metals_(and_how_many_O_each_has)": "Ga at 2.11 Å (5 O), In at 2.27 Å (4 O), In at 2.44 Å (2 O), In at 2.48 Å (6 O)", "Bader_charge_e": -0.82}], "trapped_electrons": {"of_the_highest_filled_level": "In with 2 O has 25% (and gains 0.77 e), In with 5 O has 10% (and gains 0.29 e)", "closest_of_those_metals": "In–In at 3.07 Å, against 3.53 in the perfect film"}, "from_the_chosen_site_Å": 0.2, "film's_change": {"furthest_move": "O by 3.00 Å", "move_over_0.5_Å": "3 O and 2 In", "bonds_broken": "3 In–O and 1 Ga–O", "bonds_made": "4 In–O and 1 Ga–O"}, "atoms_within_3.5_Å_xyz": "F 0.00 0.00 0.00; Ga 0.32 2.06 0.33; In 0.97 -0.77 1.90; In 0.72 -0.90 -2.15; In -2.17 -0.21 1.18; O 1.27 1.32 1.91; O -1.44 1.90 1.34; O -1.45 -2.25 0.59; O -0.71 2.41 -1.19; O 2.05 1.94 -0.77; O -0.86 -0.70 2.81; O -1.15 -1.74 -2.37; O -3.14 0.40 -0.60; In 3.19 0.16 -0.67; Ga -2.49 1.94 -1.30; O 1.89 -2.59 1.22", "its_own_atoms'_wavenumbers_cm⁻¹": [305, 269, 219], "trapped_electrons'_Kohn–Sham_level_from_the_conduction_edge_eV": {"r²SCAN": -0.49, "HSE06": -1.07, "DD-PBE0": -1.91, "HISS": -1.57, "HSE06, relaxed": -1.16}, "formation_energy_eV": {"r²SCAN": 1.94, "HSE06": 1.87, "DD-PBE0": 1.53, "HISS": 1.97, "HSE06, relaxed": 1.83}, "of_which_the_images'_correction_in_r²SCAN_eV": 0.09, "to_add_for_a_free_energy_eV": {"against": "1 bar of F₂ and 0.2 bar of O₂", "100 °C": -0.07}}], "between_the_charges'_forms_in_r²SCAN_Å": {"+1 and −1": 0.3}, "levels_from_the_conduction_edge_eV": {"(+1/−1)": {"r²SCAN": 1.6, "HSE06": 1.44, "DD-PBE0": 1.07, "HISS": 1.31, "HSE06, relaxed": 1.4}}, "stablest_of_these_charges_at_the_conduction_edge,_before_any_hop": {"r²SCAN": "+1", "HSE06": "+1", "DD-PBE0": "+1", "HISS": "+1", "HSE06, relaxed": "+1"}, "those_methods_agree_on_it": true, "formation_energy_of_this_site's_bare_vacancy,_before_any_settling_elsewhere,_by_charge_eV": {"+2": {"r²SCAN": 2.81, "HSE06": 3.03, "DD-PBE0": 3.88, "HISS": 4.03, "HSE06, relaxed": 3.09}, "0": {"r²SCAN": 3.84, "HSE06": 3.67, "DD-PBE0": 3.77, "HISS": 4.25, "HSE06, relaxed": 3.65}}, "energy_of_filling_it_from_½F₂,_with_electrons_at_the_conduction_edge_eV": {"from charge 0 to +1": {"r²SCAN": -5.09, "HSE06": -4.68, "DD-PBE0": -4.38, "HISS": -4.89, "HSE06, relaxed": -4.61}, "from charge +2 to +1": {"r²SCAN": -4.06, "HSE06": -4.04, "DD-PBE0": -4.49, "HISS": -4.67, "HSE06, relaxed": -4.05}}, "if_it_parts_into_that_vacancy_and_a_distant_ion": {"added_ions_compared_in_this_cell": 4, "formation_energy_of_the_lowest_at_−1_eV": {"r²SCAN": -3.43, "HSE06": -3.41, "DD-PBE0": -3.87, "HISS": -4.14, "HSE06, relaxed": -3.43}, "its_sum_with_the_neutral_vacancy's_eV": {"r²SCAN": 0.4, "HSE06": 0.26, "DD-PBE0": -0.1, "HISS": 0.11, "HSE06, relaxed": 0.22}, "that_sum_over_the_searched_form_at_−1_eV": {"r²SCAN": -1.54, "HSE06": -1.61, "DD-PBE0": -1.63, "HISS": -1.86, "HSE06, relaxed": -1.62}, "level_(+1/−1)_with_that_sum,_from_the_conduction_edge_eV": {"r²SCAN": 0.83, "HSE06": 0.64, "DD-PBE0": 0.26, "HISS": 0.38, "HSE06, relaxed": 0.59}, "note": "The bare vacancy is shallow in r²SCAN, so the band may take its electrons."}, "notes": ["At charge −1, in r²SCAN, the highest filled level lies within 0.55 eV of the conduction edge, so in a larger cell the band may take its electrons.", "In r²SCAN, HSE06, DD-PBE0, HISS and relaxed HSE06 it's a shallow donor here, unless the ion can leave its site behind, and this form at −1 is at most metastable."], "note_on_the_runs": "A run of rough relaxations has up to four, with the time of all and the steps of the longest.", "run_times": ["rough r²SCAN relaxations of a search, in our DFT code, 31 runs (168 atoms): 55 to 3,234 s each on 4 vCPUs (AMD EPYC, Intel Xeon).", "relaxations with a learned potential, and not DFT (168 atoms): 6 s on one shared H100.", "r²SCAN relaxation and single point, in our DFT code, 2 runs (168 atoms): 199 to 547 s each on 8 vCPUs (AMD EPYC, Intel Xeon).", "single points in HSE06, DD-PBE0, HISS, with the search for lower states, in our DFT code, 2 runs (168 atoms): 44 s each on one H100.", "HSE06 relaxation and single point, in our DFT code, 2 runs (168 atoms): 24 to 29 s each on one H100.", "r²SCAN force constants by finite differences, in our DFT code, 3 runs (168 atoms): 193 to 697 s each on 8 vCPUs (AMD EPYC, Intel Xeon).", "the molecule F₂ in each method, with its modes, in our DFT code (2 atoms): 120 s on 8 vCPUs (AMD EPYC).", "the molecule O₂ in each method, in our DFT code (2 atoms): 231 s on 8 vCPUs (AMD EPYC).", "r²SCAN relaxation and single point, in our DFT code (168 atoms): 13 s on one H200.", "single points in HSE06, DD-PBE0, HISS, with the search for lower states, in our DFT code (168 atoms): 51 s on one H200.", "HSE06 relaxation and single point, in our DFT code (168 atoms): 25 s on one H200.", "single points in r²SCAN, HSE06, DD-PBE0, HISS, with the search for lower states, in our DFT code (168 atoms): 118 s on one H200.", "single points in HSE06, with the search for lower states, in our DFT code (168 atoms): 38 s on one H200."]}